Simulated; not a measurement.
{"formula": "Ge4SeS3", "space_group": "P-1", "property": "spin–orbit splittings at the band edges", "method": {"name": "r²SCAN with spin–orbit coupling", "program": "dft", "known_error": "In our tests on 11 semiconductors with no atom heavier than tellurium, r²SCAN's split-off energies were typically 5% under the measured ones (in Carrier and Wei, arXiv:cond-mat/0403409), while its gaps are usually too narrow, and its spin splittings have had only one test against measurement (Sakano et al., arXiv:1205.3005)."}, "notes": ["The bands, and so the gap, were made self-consistent with spin–orbit coupling, with no atom moved.", "The crystal has an inversion, which with time reversal keeps every level twofold, so no band's spins are split.", "The remaining notes are on the crystal's structure and ground state.", "The gap in r²SCAN+rVV10 is typically 20 to 30% too narrow, by our tests."], "values": {"r²SCAN_gap_without_the_coupling_eV": 1.27, "r²SCAN_gap_with_the_coupling_eV": 1.26, "valence_top_at": "Γ", "conduction_bottom_at": "Γ", "valence_spin_splitting_meV": 0, "valence_spin_splitting_coefficient_α_eV_Å": 0, "conduction_spin_splitting_meV": 0, "conduction_spin_splitting_coefficient_α_eV_Å": 0}, "structure": {"cell": {"a": 5.772, "b": 5.772, "c": 11.264, "alpha": 101.97, "beta": 101.65, "gamma": 101.43}, "sites": [["Ge", "2i", 0.114, 0.2517, 0.117], ["Ge", "2i", 0.2436, 0.624, 0.6295], ["Ge", "2i", 0.2426, 0.8628, 0.3712], ["Ge", "2i", 0.3783, 0.2492, 0.8776], ["Se", "2i", 0.2989, 0.2984, 0.3498], ["S", "2i", 0.194, 0.2135, 0.6569], ["S", "2i", 0.2077, 0.6945, 0.1495], ["S", "2i", 0.2967, 0.8087, 0.8512]], "relaxed_in": "r²SCAN+rVV10", "starting_structure": "an ordered model of a disordered alloy, made by putting other elements into a structure from the Materials Project or the Crystallography Open Database and relaxing it with the learned potential PET-OMat"}, "ground_state": {"method": "r²SCAN+rVV10", "program": "dft", "energy_above_hull_meV_per_atom": 27, "magnetic_order": "none"}, "notes_on_the_results": {"notes": ["Without the coupling, neither edge is a threefold level that lies clear of the other bands, so no split-off energy is given."]}, "run_times": {"this_property": ["r²SCAN single point, 2 runs (16 atoms): 17 s (32 k-points) and 72 s (120 k-points) on 4 vCPUs (Intel Xeon).", "r²SCAN single point with band energies (16 atoms, 32 k-points, bands at 139 k-points): 3 s on one H100 GPU.", "r²SCAN single point with band energies, 2 runs (16 atoms, 32 k-points): 23 s (bands at 15 k-points) and 28 s (bands at 52 k-points) on 4 vCPUs (Intel Xeon 6975P-C).", "r²SCAN+SOC single point with band energies (16 atoms, 32 k-points, with a search for the band edges over many further k-points): 23 s on 16 vCPUs (AMD EPYC).", "Together these used 15 vCPU-minutes and 3 s of an H100."]}}